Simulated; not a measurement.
{"formula": "CoRu3Ga4", "space_group": "P4/mmm", "property": "electric field gradients and quadrupole couplings", "method": {"name": "r²SCAN", "program": "dft", "known_error": "In our tests on 74 crystals, none a known magnet or with a U, 83 quadrupole couplings lay typically 10% from the measured ones, but small ones can be far off, and in four salts with nearly degenerate d orbitals Fe's Mössbauer splittings were mostly 1.6 to 3 times too large."}, "notes": ["The gradients are those of the magnetic state, whose order, uneven filling of the orbitals or slight distortion can give a site a gradient or an asymmetry that the structure's symmetry forbids. An NQR line leaves out the hyperfine field of that order, which would split it.", "The remaining notes are on the crystal's structure and ground state.", "r²SCAN puts the magnetic metals Cr, Fe and Co too low in energy beside many of their compounds, so one that has been made can seem unstable, most of all where that element is among its competing phases.", "r²SCAN can give a metal moments that are too large, or that the real one lacks, and can choose the wrong order."], "caution": "Some of these results are doubtful; see the notes after them.", "structure": {"cell": {"a": 2.976, "c": 11.815}, "sites": [["Co", "1a", 0, 0, 0], ["Ru", "1b", 0, 0, 0.5], ["Ru", "2g", 0, 0, 0.2427], ["Ga", "2h", 0.5, 0.5, 0.1177], ["Ga", "2h", 0.5, 0.5, 0.372]], "relaxed_in": "r²SCAN", "starting_structure": "a calculated one from the Alexandria database"}, "values": {"sites": null}, "ground_state": {"method": "r²SCAN", "program": "dft", "energy_above_hull_meV_per_atom": 43, "magnetic_order": "antiferromagnetic"}, "notes_on_the_results": {"notes": ["The gradients are for atoms at rest. Vzz is the tensor's principal value of largest size, in 10²¹ V/m², and η its asymmetry. C_Q is the size of eQVzz/h, for ⁶⁹Ga, which has spin 3/2 and Q = +171 mb (Stone, IAEA, INDC(NDS)-0833, 2021). A site's number counts its element's sites in the structure's order. None is given as a value, since a gradient at Ga didn't settle.", "At Ga1, Vzz = −0.35 at right angles to c and η = 0.42, so ⁶⁹Ga has C_Q = 1.46 MHz and its NQR line at 0.749 MHz.", "The gradient at Ga2 didn't settle, since its Vzz of about −0.18 changes by 0.05 on a coarser mesh of k-points.", "By Löwdin's projections, Ga1's p orbital along the axis of Vzz holds 0.77 electrons, and the two across it 0.76 each on average. These counts move charge from anions to cations, so they compare only between sites with like neighbours, and to about 0.03 electron. In our tests an imbalance of under 0.2 electron followed the gradient poorly.", "Vzz at other sites: Co −3.10, Ru1 −0.41 (with η = 0.88, so of unsure sign), Ru2 −0.63. Vzz at Ru1 is unsure, since it changes much with the k-points.", "At another element's site that isn't called unsure, a coarser mesh of k-points may change the gradient by up to a quarter, or by 0.04 × 10²¹ V/m² where it is small.", "The remaining notes are on the crystal's structure and ground state.", "In its magnetic order, a distortion strains the crystal by up to 0.5%, which is averaged out in the structure that is given."]}, "run_times": {"this_property": ["r²SCAN single point with electric field gradients, 2 runs (16 atoms, spin-polarised): 76 s (396 k-points) and 2.6 min (896 k-points) on 16 vCPUs (AMD EPYC).", "r²SCAN single point (16 atoms, 432 k-points, spin-polarised): 1.7 min on 16 vCPUs (AMD EPYC).", "Together these used 89 vCPU-minutes."]}}